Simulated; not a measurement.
{"formula": "Tl2Cr2GeSe6", "space_group": "C2/m", "property": "relaxed structure and formation energy", "method": {"name": "r²SCAN+rVV10", "program": "our DFT code"}, "notes": ["A learned potential took the relaxation's first steps, and DFT finished it. No distortion of lower symmetry was looked for, except any that an order of spins or orbitals brings, so the crystal may be unstable against one.", "The values with spin–orbit coupling rest on a further run, with no atom moved and the spins started along c. All the others leave it out. In our tests on six compounds, our DFT code and VASP differed by 0.01 eV per atom on average in the coupling's effect on the formation energy.", "The hull is built from a list of measured and predicted phases of these elements, in the same method. Most of those were relaxed by a learned potential and then loosely by DFT, which in a few left the potential's cell as it was.", "In our tests the cohesive energies of 22 transition metals missed by 0.4 eV per atom on average, and a compound carries its elements' errors in proportion.", "Without spin–orbit coupling, which lowers free atoms of Tl, Pb, Bi and Po, the cohesive energy is too high.", "A label such as Se1 counts that element's sites, in the structure's order.", "Our list of phases has no other structure of this formula, so none was compared.", "Its gap is called direct or indirect in the zone of the magnetic cell, which is twice as large as the crystal's primitive cell and folds its bands.", "r²SCAN+rVV10 can choose the wrong magnetic order, or give one to a crystal that really has none."], "caution": "Some of these results are doubtful; see the notes after them.", "values": {"formation_energy_eV_per_atom": -0.591, "energy_above_hull_meV_per_atom": 36, "cohesive_energy_eV_per_atom": 3.54, "band_gap_eV": 0.28, "gap_is_direct": false, "least_direct_gap_eV": 0.36, "density_g_per_cm3": 6.46, "volume_Å3_per_atom": 24.74, "magnetic_order": "antiferromagnetic", "kind_of_order_is_decided_in_this_method": true, "net_moment_μB_per_formula_unit": 0.0, "formation_energy_with_spin_orbit_eV_per_atom": -0.565, "band_gap_with_spin_orbit_eV": 0.22, "dimensions_of_bonding": 3, "is_polar": false, "nearest_neighbours_Å": {"Cr–Se": 2.53, "Ge–Se": 2.55, "Tl–Se": 3.24}, "neighbours": {"Tl": "6 Se (2 at 3.24 and 4 at 3.25 Å) and 3 Tl (1 at 3.69 and 2 at 3.70 Å)", "Cr": "6 Se (2 at 2.53, 2 at 2.55 and 2 at 2.56 Å) [CrSe₆ octahedron, angles 87 to 94°]", "Ge": "6 Se (4 at 2.55 and 2 at 2.57 Å) [GeSe₆ octahedron, angles 87 to 93°]", "Se1": "2 Cr at 2.56 Å, 1 Ge at 2.57 Å and 2 Tl at 3.25 Å", "Se2": "2 Cr at 2.53 and 2.55 Å, 1 Ge at 2.55 Å and 2 Tl at 3.24 and 3.25 Å"}, "shortest_distances_of_other_pairs_Å": {"Cr–Ge": 3.67, "Cr–Cr": 3.68}, "lowest_mixture_of_other_formulas": [{"formula": "TlCr3Se5", "space_group": "C2/m", "share_of_atoms": 0.545, "formation_energy_eV_per_atom": -0.804, "structure_is_from": "the Materials Project"}, {"formula": "Tl2Ge2Se5", "space_group": "C2/c", "share_of_atoms": 0.273, "formation_energy_eV_per_atom": -0.403, "structure_is_from": "the Materials Project"}, {"formula": "Tl2GeSe3", "space_group": "P-1", "share_of_atoms": 0.182, "formation_energy_eV_per_atom": -0.432, "structure_is_from": "the Materials Project"}], "energy_above_that_mixture_meV_per_atom": 36}, "structure": {"cell": {"a": 6.41, "b": 11.07, "c": 7.954, "beta": 105.38}, "sites": [["Tl", "4g", 0, 0.1667, 0], ["Cr", "4h", 0, 0.332, 0.5], ["Ge", "2c", 0, 0, 0.5], ["Se", "4i", 0.2755, 0, 0.3175], ["Se", "8j", 0.2297, 0.1666, 0.6815]], "relaxed_in": "r²SCAN+rVV10", "before_relaxation": {"source": "a calculated one from the Alexandria database", "space_group": "C2/m", "cell": {"a": 6.504, "b": 11.351, "c": 7.878, "beta": 105.66}, "sites": [["Tl", "4g", 0, 0.1629, 0], ["Cr", "4h", 0, 0.3309, 0.5], ["Ge", "2c", 0, 0, 0.5], ["Se", "4i", 0.2861, 0, 0.3214], ["Se", "8j", 0.2309, 0.171, 0.6815]]}}, "notes_on_the_results": {"notes": ["Through its 6 Se, Tl shares edges with 3 Tl, 4 Cr and 2 Ge, and corners with 4 Cr and 2 Ge. Through its 6 Se, Cr shares edges with 4 Tl, 3 Cr and 3 Ge, and corners with 4 Tl. Through its 6 Se, Ge shares edges with 4 Tl and 6 Cr, and corners with 4 Tl.", "The formation energy is relative to hcp Tl, antiferromagnetic bcc Cr, diamond Ge and trigonal Se.", "Spin–orbit coupling changes the gap by at most a third, and on average narrows the direct gaps by under a third of the least one, so the bands are taken not to be inverted by it. Its band edges weren't searched for again with spin–orbit coupling, so its gap with that may be too wide.", "Calculated moments can open a gap as narrow as this crystal's in one that is really a metal, as r²SCAN's do in TaSe₂, though a real gap may also be wider."], "on_the_method": {"known_error": "On compounds with a large volume per atom in our tests, it missed measured formation enthalpies by 0.06 eV per atom and volumes by 1.7% on average. Its competing phases and elements may have used any of our builds. Put on one zero, their energies agreed within 0.13 meV per atom in nine of ten, but about one magnetic run in fifty ended in another state."}}, "run_times": {"relaxation_and_ground_state": ["The learned potential PET-OMat, first guess at the structure, which DFT may not use (11 atoms): 14 s on 4 vCPUs (AMD EPYC).", "Our DFT code, r²SCAN+rVV10 single point, 2 runs (11 atoms): 12 s (120 k-points, light settings) and 20 s (40 k-points, spin-polarised) on 4 vCPUs (AMD EPYC).", "Our DFT code, r²SCAN+rVV10 single point, 13 runs (spin-polarised, light settings): from 10 s (11 atoms, 120 k-points) to 40 s (22 atoms, 72 k-points) on 16 vCPUs, summing to 4.0 min.", "Our DFT code, r²SCAN+rVV10 relaxation, 5 runs (spin-polarised): from 40 s (11 atoms, 384 k-points, 3 steps) to 59 s (22 atoms, 180 k-points, 2 steps) on 16 vCPUs (Intel Xeon), summing to 4.2 min.", "Our DFT code, r²SCAN+rVV10 single point with band energies, 4 runs (22 atoms, spin-polarised): from 25 s (24 k-points, bands at 16 k-points) to 1.7 min (180 k-points, bands at 95 k-points) on 16 vCPUs (Intel Xeon), summing to 4.6 min.", "Our DFT code, r²SCAN+rVV10+SOC single point with band energies (22 atoms, 24 k-points, bands at 16 k-points): 63 s on 16 vCPUs (Intel Xeon).", "Together these used 3.7 vCPU-hours."]}}